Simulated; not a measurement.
{"formula": "SrHgO2", "space_group": "R-3m", "property": "orbital make-up of the electronic states", "method": {"name": "r²SCAN, with Löwdin's projections of the states", "program": "our DFT code", "known_error": "In our tests on 61 crystals, our DFT code and VASP agreed within 0.05 eV on a centre and 1 point on a share nine times in ten, but another choice of orbitals often changes a share by 10 to 60% of itself, and typically moves a centre by 0.1 eV, or by 0.3 for an early metal's d and 0.7 for a metal's p."}, "notes": ["Our DFT code projects the states on free atoms' orbitals, made orthogonal by Löwdin's method, and our own script averages over energy, so counts and shares are approximate.", "A shell's centre is the mean energy of the middle 80% of its filled states, over all its element's atoms, and its marks are the means around their 10% and 90% points. Its count includes its share of the bonds, so a formally empty shell has one too.", "What a shell has below the lowest energy that is counted, as in the 2s bands of N, O and F, is left out, so its count can be short.", "Energies are from the valence-band top, and states are counted down to −12 eV, or −17 for Hg 5d. A shell may have gaps between its marks, so its centre is a mean and needn't be a level. Weight in a distant band can pull a mark far out, and the centre too.", "The shares of the highest filled and the lowest empty state are means over any states that are degenerate with them. Those within 0.3 eV can differ, since a flatter band nearby can outweigh that state.", "The empty d shell of Sr is projected on for the shares, and not for the counts.", "The d shell of Sr is wide enough to take in part of the neighbours' states, so its weight in the filled states can be too high.", "These states are calculated without spin–orbit coupling, which would split Hg 5d.", "The remaining notes are on the crystal's structure and ground state.", "A measured crystal that otherwise matches it is reported with a distortion to a lower symmetry, which the calculated one lacks.", "The gap in r²SCAN is typically 20 to 30% too narrow, by our tests."], "caution": "Some of these results are doubtful; see the notes after them.", "structure": {"cell": {"a": 3.834, "c": 19.059}, "sites": [["Sr", "3a", 0, 0, 0], ["Hg", "3b", 0, 0, 0.5], ["O", "6c", 0, 0, 0.3969]], "relaxed_in": "r²SCAN", "starting_structure": "a measured one from the Crystallography Open Database"}, "values": {"filled_shells": {"Hg 5d": {"electrons_per_atom": 9.6, "centre_eV": -6.11, "lower_mark_eV": -6.6, "upper_mark_eV": -4.8}, "O 2p": {"electrons_per_atom": 5.2, "centre_eV": -1.43, "lower_mark_eV": -4.2, "upper_mark_eV": -0.3}}, "shares_within_0.3_eV_of_the_valence_band_top_percent": {"O 2p": 87, "Hg 5d": 8, "Sr 4d": 2, "the rest": 3}, "shares_within_0.3_eV_of_the_conduction_band_bottom_percent": {"O 2p": 29, "Hg 5d": 14, "Sr 4d": 1, "the rest": 56}, "shares_of_the_highest_filled_state_percent": {"O 2p": 91, "Hg 5d": 7, "the rest": 2}, "shares_of_the_lowest_empty_state_percent": {"O 2p": 25, "Hg 5d": 15, "Sr 4d": 1, "the rest": 59}}, "ground_state": {"method": "r²SCAN", "program": "our DFT code", "energy_above_hull_meV_per_atom": 0, "magnetic_order": "none"}, "notes_on_the_results": {"notes": ["The rest of the states lies in shells that aren't named, such as most elements' outer s, or in no orbital, as between the atoms. At the conduction-band bottom it is so large that the named shells are a poor description. Most metals' empty p shells aren't projected on, so their neighbours' counts and shares take in part of that weight.", "The remaining notes are on the crystal's structure and ground state.", "The crystal's relaxation began in space group P3_221 with 12 atoms in the primitive cell, and ended within 0.03 Å of the higher symmetry of space group R-3m."]}, "run_times": {"this_property": ["Our DFT code, r²SCAN single point with density of states, 2 runs (4 atoms, 8×8×8 k-mesh, 18×18×18 k-mesh for the density of states): 23 to 27 s each on 4 vCPUs (AMD EPYC).", "Of these, the runs added for the analysis of the shells (methods run: r²SCAN) used 1.8 vCPU-minutes.", "Of these, the runs added for the analysis of the band edges (methods run: r²SCAN) used 92 vCPU-seconds.", "A calculation may also rest on runs that weren't added for it."]}}